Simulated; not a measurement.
{"material": "amorphous Hf₀.₆Zr₀.₄O₂ on GaAs", "family": "amorphous insulators on silicon, germanium and other cubic channels", "design": {"channel": "GaAs", "host": "Hf", "guest": "Zr", "share": 0.4, "nitrogen": 0}, "what": "one cell of amorphous Hf₀.₆Zr₀.₄O₂", "formula": "Hf20Zr13O66", "method": "Quenched from the melt with the learned potential PET-MAD, which also gave the vibrations, and relaxed with its cell in r²SCAN (our DFT code). The gap with vibrations is from one snapshot, so its difference from the gap at rest is noisy. A gap is at Γ. It passes over one filled level for every 20 anions, and up to as many empty ones that are spread over fewer than ten atoms. The optical permittivity is from r²SCAN in VASP.", "check_against_measurements": {"summary": "This method failed its check, against internal photoemission from one group on 12 channels and photoemission from seven groups on silicon. Between channels, a change in the insulator's conduction edge over the channel's valence edge was 0.68 eV off (root mean square), where 0.5 was allowed and predicting no change gives 0.70. A change of insulator was 0.69 eV off for electrons, against 0.64, and 0.87 for holes, against 0.92. Without silica, both were about twice as far off as predicting no change. Against internal photoemission, the conduction edges of insulators other than silica lay 0.5 eV too low on silicon, on average, and 0.5 eV too high on germanium. Barriers for holes were 0.7 eV too high on average, and Al₂O₃'s and HfO₂'s on silicon 0.9 to 2.3 eV too high. Nine of the alloy channels weren't compared, SiGe among them. The channel's gap, which the barrier for electrons subtracts, is unchecked, as are the density, the permittivity and the bonds.", "properties": {}}, "caveats": ["By our own rule, a cell is partly crystallised if its cations' strongest Bragg peak is over half a perfect crystal's. Glassy ones have 0.15 to 0.4 of it, and some lie between.", "The hybrid's gaps of these glasses can miss those of real films by about 2 eV either way. Silica's is 9.9 eV against a measured 8.9 (Afanas'ev and Stesmans, 2000)."], "quench_ps": 14.1, "partly_crystallised": false, "density_g_cm3": 7.366, "optical_permittivity_zz": 4.207, "gap_ev": {"r2scan": 4.188, "hse06": 5.279, "dielectric_dependent_pbe0": 5.927, "dielectric_dependent_pbe0_with_vibrations": 5.631}, "cations": {"Hf": {"anions_around": 6.35, "median_bond_angstrom": 2.102}, "Zr": {"anions_around": 6.231, "median_bond_angstrom": 2.117}}, "largest_force_left_ev_angstrom": 0.032, "structure_from_learned_potential": {"lattice_angstrom": [[10.954, 0.0, 0.0], [0.0, 10.954, 0.0], [0.0, 0.0, 10.954]], "sites_fractional": [["Hf", 0.2337, 0.8888, 0.1411], ["Hf", 0.9257, 0.5782, 0.3875], ["Hf", 0.5723, 0.3754, 0.0779], ["Zr", 0.761, 0.5731, 0.9645], ["Zr", 0.1266, 0.1784, 0.1458], ["O", 0.84, 0.0369, 0.095], ["O", 0.6841, 0.2344, 0.1468], ["Hf", 0.8506, 0.8823, 0.2115], ["O", 0.2518, 0.0735, 0.5049], ["O", 0.1043, 0.1842, 0.6884], ["O", 0.0334, 0.7344, 0.7946], ["O", 0.0685, 0.5364, 0.2722], ["O", 0.2134, 0.7191, 0.2154], ["Hf", 0.5424, 0.8857, 0.21], ["O", 0.9521, 0.241, 0.2007], ["O", 0.4162, 0.8086, 0.0894], ["O", 0.5162, 0.7292, 0.3166], ["O", 0.3613, 0.6752, 0.864], ["Zr", 0.3659, 0.8012, 0.7186], ["O", 0.5379, 0.4725, 0.9159], ["O", 0.2543, 0.4376, 0.8498], ["O", 0.5965, 0.9604, 0.5217], ["Hf", 0.4721, 0.6502, 0.0053], ["O", 0.145, 0.8073, 0.447], ["Zr", 0.3036, 0.7257, 0.3822], ["O", 0.3064, 0.5484, 0.3655], ["Zr", 0.5914, 0.0877, 0.6778], ["Hf", 0.0744, 0.7708, 0.6153], ["O", 0.2033, 0.8963, 0.6752], ["O", 0.7031, 0.8777, 0.3385], ["O", 0.9103, 0.6597, 0.0119], ["O", 0.9669, 0.6299, 0.564], ["O", 0.6915, 0.3552, 0.4145], ["O", 0.5266, 0.3737, 0.2584], ["O", 0.7658, 0.3892, 0.9921], ["Zr", 0.2472, 0.4837, 0.2067], ["Zr", 0.0852, 0.0222, 0.4345], ["O", 0.3495, 0.9514, 0.8452], ["O", 0.7113, 0.4023, 0.6666], ["O", 0.9133, 0.7147, 0.2581], ["Hf", 0.7073, 0.7714, 0.7593], ["O", 0.3963, 0.5195, 0.1054], ["O", 0.0456, 0.0119, 0.8436], ["O", 0.257, 0.0586, 0.0588], ["Hf", 0.0062, 0.858, 0.9229], ["Hf", 0.174, 0.6117, 0.8607], ["Zr", 0.9294, 0.1109, 0.7324], ["O", 0.0382, 0.2433, 0.983], ["Hf", 0.0485, 0.667, 0.1348], ["O", 0.5484, 0.5522, 0.4796], ["O", 0.1657, 0.7695, 0.9839], ["Hf", 0.4077, 0.0903, 0.953], ["O", 0.531, 0.1997, 0.5038], ["O", 0.9226, 0.4146, 0.4957], ["O", 0.7738, 0.0975, 0.6279], ["O", 0.2274, 0.3027, 0.2108], ["O", 0.0416, 0.4895, 0.7891], ["Zr", 0.6039, 0.748, 0.4878], ["Zr", 0.8859, 0.4664, 0.6741], ["O", 0.7632, 0.8128, 0.5875], ["O", 0.8273, 0.4613, 0.2755], ["O", 0.8268, 0.863, 0.8788], ["O", 0.4186, 0.0265, 0.6465], ["O", 0.6366, 0.5603, 0.1218], ["O", 0.2286, 0.6731, 0.6754], ["Hf", 0.7915, 0.9729, 0.4859], ["Zr", 0.1087, 0.3159, 0.826], ["Hf", 0.8753, 0.2869, 0.3679], ["O", 0.0239, 0.8682, 0.1159], ["O", 0.6269, 0.9472, 0.7967], ["O", 0.748, 0.6386, 0.4182], ["O", 0.9255, 0.2976, 0.7536], ["O", 0.7946, 0.6038, 0.7804], ["O", 0.8023, 0.1277, 0.8869], ["O", 0.4005, 0.8194, 0.5172], ["O", 0.4398, 0.267, 0.0203], ["O", 0.6295, 0.7046, 0.9214], ["O", 0.0042, 0.1794, 0.4408], ["Hf", 0.6017, 0.2106, 0.3237], ["Hf", 0.5723, 0.3912, 0.5608], ["Hf", 0.2464, 0.0657, 0.7082], ["Zr", 0.6498, 0.5217, 0.3121], ["O", 0.9737, 0.9596, 0.5914], ["O", 0.346, 0.9026, 0.2975], ["O", 0.5453, 0.017, 0.0483], ["O", 0.5213, 0.1812, 0.8181], ["O", 0.1461, 0.5383, 0.0414], ["O", 0.5126, 0.0521, 0.2991], ["Hf", 0.4178, 0.0038, 0.4579], ["Hf", 0.7095, 0.9804, 0.9677], ["O", 0.5464, 0.7352, 0.6741], ["Hf", 0.8461, 0.2265, 0.0437], ["O", 0.7622, 0.1362, 0.3755], ["Zr", 0.4169, 0.3534, 0.8371], ["O", 0.4278, 0.3746, 0.6635], ["O", 0.28, 0.2002, 0.8416], ["O", 0.9254, 0.9503, 0.3601], ["O", 0.6958, 0.848, 0.1079], ["O", 0.1398, 0.0265, 0.2539]]}, "structure_after_r2scan": {"lattice_angstrom": [[10.963, 0.181, 0.087], [0.181, 10.749, 0.103], [0.087, 0.103, 11.123]], "sites_fractional": [["Hf", 0.2326, 0.8861, 0.1428], ["Hf", 0.9273, 0.5766, 0.3898], ["Hf", 0.567, 0.3758, 0.0786], ["Zr", 0.766, 0.5783, 0.9708], ["Zr", 0.1246, 0.179, 0.1474], ["O", 0.8422, 0.0321, 0.087], ["O", 0.6824, 0.2321, 0.1488], ["Hf", 0.8503, 0.8852, 0.2158], ["O", 0.2498, 0.0755, 0.5011], ["O", 0.0992, 0.1856, 0.6878], ["O", 0.0373, 0.7395, 0.7973], ["O", 0.0729, 0.5322, 0.2775], ["O", 0.2169, 0.7129, 0.2179], ["Hf", 0.5418, 0.888, 0.207], ["O", 0.948, 0.2373, 0.2008], ["O", 0.4154, 0.8102, 0.0901], ["O", 0.5281, 0.7248, 0.3104], ["O", 0.3602, 0.6755, 0.8654], ["Zr", 0.366, 0.7968, 0.716], ["O", 0.5372, 0.4735, 0.916], ["O", 0.2521, 0.4341, 0.8548], ["O", 0.5964, 0.9612, 0.5208], ["Hf", 0.472, 0.6516, 0.003], ["O", 0.1516, 0.8013, 0.4507], ["Zr", 0.3103, 0.7202, 0.3816], ["O", 0.3125, 0.5403, 0.3653], ["Zr", 0.586, 0.0882, 0.6711], ["Hf", 0.0765, 0.7681, 0.6188], ["O", 0.2038, 0.8965, 0.6706], ["O", 0.7051, 0.8805, 0.341], ["O", 0.9157, 0.6638, 0.0136], ["O", 0.9699, 0.6295, 0.5633], ["O", 0.6895, 0.3602, 0.4109], ["O", 0.526, 0.3793, 0.259], ["O", 0.7664, 0.3917, 0.9948], ["Zr", 0.2526, 0.4798, 0.2102], ["Zr", 0.0864, 0.0162, 0.4352], ["O", 0.3478, 0.9488, 0.8399], ["O", 0.713, 0.4152, 0.6588], ["O", 0.9105, 0.7123, 0.2566], ["Hf", 0.7057, 0.7723, 0.7583], ["O", 0.3985, 0.5167, 0.1032], ["O", 0.038, 0.0118, 0.8437], ["O", 0.2536, 0.057, 0.0557], ["Hf", 0.0011, 0.8571, 0.9288], ["Hf", 0.1747, 0.6108, 0.8648], ["Zr", 0.9233, 0.1142, 0.7343], ["O", 0.0358, 0.243, 0.985], ["Hf", 0.051, 0.664, 0.1382], ["O", 0.544, 0.5611, 0.4765], ["O", 0.1641, 0.7654, 0.9873], ["Hf", 0.4022, 0.0871, 0.9473], ["O", 0.5317, 0.207, 0.5059], ["O", 0.9198, 0.4123, 0.4948], ["O", 0.7717, 0.0975, 0.6277], ["O", 0.2283, 0.2969, 0.2128], ["O", 0.0433, 0.4921, 0.7877], ["Zr", 0.608, 0.7505, 0.4884], ["Zr", 0.8874, 0.4713, 0.6732], ["O", 0.7643, 0.8095, 0.5881], ["O", 0.8293, 0.4655, 0.274], ["O", 0.8252, 0.8617, 0.8751], ["O", 0.4163, 0.0236, 0.6411], ["O", 0.6341, 0.5633, 0.1189], ["O", 0.232, 0.6683, 0.6794], ["Hf", 0.7942, 0.9721, 0.487], ["Zr", 0.107, 0.3146, 0.8279], ["Hf", 0.8721, 0.2886, 0.3667], ["O", 0.026, 0.8685, 0.1199], ["O", 0.6256, 0.9495, 0.7966], ["O", 0.7488, 0.6361, 0.4213], ["O", 0.9213, 0.3019, 0.7591], ["O", 0.7989, 0.6043, 0.7878], ["O", 0.7967, 0.1318, 0.8876], ["O", 0.405, 0.8157, 0.5127], ["O", 0.4419, 0.2645, 0.0155], ["O", 0.6289, 0.7097, 0.9225], ["O", 0.9999, 0.1752, 0.4408], ["Hf", 0.6003, 0.2137, 0.3268], ["Hf", 0.5737, 0.3991, 0.5595], ["Hf", 0.245, 0.0666, 0.7047], ["Zr", 0.6481, 0.531, 0.3082], ["O", 0.9748, 0.953, 0.5905], ["O", 0.3486, 0.9, 0.2963], ["O", 0.5413, 0.0153, 0.0447], ["O", 0.5139, 0.1801, 0.8109], ["O", 0.1477, 0.5313, 0.0469], ["O", 0.5112, 0.0553, 0.3], ["Hf", 0.415, 0.0021, 0.4555], ["Hf", 0.7079, 0.9801, 0.9652], ["O", 0.549, 0.7342, 0.6746], ["Hf", 0.8457, 0.2253, 0.0444], ["O", 0.7619, 0.1365, 0.3764], ["Zr", 0.4197, 0.3573, 0.8369], ["O", 0.4321, 0.3905, 0.6666], ["O", 0.2771, 0.1992, 0.837], ["O", 0.9286, 0.9453, 0.362], ["O", 0.6986, 0.8486, 0.1111], ["O", 0.1408, 0.024, 0.2552]]}, "run_times": ["r²SCAN and HSE06 on the channel's crystal in our DFT code (8 atoms): 46 s on 16 vCPUs (Intel Xeon).", "melt, quench and vibrations of the glass with PET-MAD, 6 runs (99 atoms): 1,323 to 3,395 s each on 4 vCPUs (AMD EPYC, Intel Xeon).", "r²SCAN relaxation of the glass in our DFT code, 6 runs (99 atoms): 97 to 280 s each on 16 vCPUs (AMD EPYC, Intel Xeon).", "levels of the glass in our DFT code, once with HSE06 and twice with dielectric-dependent PBE0, 6 runs (99 atoms): 339 to 911 s each on 16 vCPUs (AMD EPYC, Intel Xeon).", "melt and quench of the insulator on the channel with PET-MAD, 10 runs (226 atoms): 552 to 1,544 s each on 16 vCPUs (AMD EPYC, Intel Xeon).", "r²SCAN relaxation of the stack in our DFT code, 10 runs (226 atoms): 315 to 813 s each on 16 vCPUs (AMD EPYC, Intel Xeon)."]}